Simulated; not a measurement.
{"material": "amorphous Hf₉₀Zr₁₀ oxide", "nominal_atomic_percent": {"Hf": 30.0, "O": 66.67, "Zr": 3.33}, "how_its_cells_were_made": "The learned potential PET-MAD-S 1.6 cooled 6 melts of about 100 atoms (starting temperature 4200 to 4500 K) at 92 to 290 K/ps, with its pressure corrected to DFT's, to 45% of their starting temperature, and then to 300 K in a few ps. VASP, in r²SCAN+rVV10 without spin, then relaxed each glass's atoms and volume at 0 K. Springs kept the hot anions from pairing. So fast a quench leaves more disorder than a real glass has, and the composition may really crystallise or unmix.", "cell": "Number 1 of 6. One cell's values scatter about the glass's.", "atoms_in_the_cell": {"Hf": 30, "O": 66, "Zr": 3}, "structure": {"method": "A learned potential's quench, last relaxed in r²SCAN+rVV10 by our DFT code.", "cubic_cell_side_angstrom": 10.633, "positions_angstrom": {"Hf": [[4.22, 2.77, 2.49], [4.4, 8.99, 10.26], [9.07, 2.6, 9.09], [5.74, 5.82, 3.84], [4.89, 6.61, 7.94], [1.84, 5.41, 3.07], [2.51, 1.08, 5.46], [3.23, 3.44, 8.5], [10.39, 9.85, 3.29], [7.22, 4.43, 1.25], [10.0, 2.84, 3.6], [1.24, 3.28, 0.66], [5.93, 2.98, 5.97], [3.48, 10.18, 2.55], [1.22, 7.94, 1.01], [7.28, 1.4, 3.3], [0.41, 3.25, 6.44], [2.94, 5.41, 5.84], [8.24, 5.04, 6.68], [1.97, 8.64, 5.05], [6.1, 1.55, 10.48], [1.54, 0.41, 10.43], [9.46, 8.11, 6.48], [7.76, 7.19, 9.39], [3.87, 5.75, 0.37], [9.29, 10.01, 9.93], [0.3, 5.43, 9.04], [4.64, 0.15, 7.75], [8.18, 0.51, 6.87], [9.19, 6.85, 3.65]], "O": [[5.41, 5.51, 1.73], [10.27, 3.94, 10.23], [4.79, 2.04, 8.8], [3.31, 1.35, 3.62], [2.1, 4.8, 10.06], [5.66, 10.38, 9.6], [1.62, 4.66, 7.53], [6.7, 4.76, 5.31], [0.2, 7.01, 10.2], [2.17, 2.23, 9.77], [3.9, 4.76, 3.96], [0.85, 2.16, 4.78], [2.4, 6.81, 4.44], [6.05, 7.7, 3.33], [7.93, 8.72, 0.16], [7.57, 3.01, 10.34], [10.53, 8.22, 4.54], [0.83, 8.21, 6.83], [6.47, 10.2, 3.71], [1.36, 4.59, 4.94], [2.91, 7.5, 9.94], [7.72, 5.63, 2.95], [4.4, 1.06, 1.33], [10.23, 1.25, 10.16], [1.7, 9.05, 2.91], [7.16, 0.5, 1.37], [7.95, 0.8, 9.03], [2.15, 2.26, 7.06], [2.85, 9.98, 6.64], [2.62, 9.56, 0.75], [4.44, 5.01, 9.18], [4.5, 8.61, 8.07], [2.72, 6.71, 1.72], [5.76, 2.74, 3.77], [9.31, 0.93, 3.37], [4.31, 4.19, 6.77], [2.92, 6.85, 7.25], [8.23, 3.07, 2.46], [9.82, 1.7, 7.32], [0.41, 4.03, 2.39], [4.94, 9.07, 1.54], [8.68, 9.0, 8.26], [9.3, 6.53, 8.07], [5.58, 7.24, 9.94], [2.91, 4.11, 1.64], [7.39, 1.59, 5.36], [0.22, 6.65, 2.45], [9.5, 6.15, 5.53], [4.99, 6.84, 5.66], [10.53, 9.64, 1.13], [7.72, 7.83, 5.33], [1.12, 10.44, 4.76], [9.35, 3.65, 5.24], [7.32, 3.23, 7.41], [1.44, 1.47, 1.55], [3.89, 9.33, 4.36], [5.56, 3.17, 1.01], [6.85, 6.27, 7.75], [9.74, 4.16, 7.83], [4.52, 1.45, 6.15], [9.22, 10.0, 5.78], [3.09, 10.35, 9.15], [8.01, 5.74, 10.62], [6.3, 10.09, 6.73], [8.72, 8.65, 2.85], [0.61, 9.58, 9.27]], "Zr": [[2.2, 8.63, 8.2], [5.9, 8.73, 5.14], [6.93, 9.1, 1.99]]}}, "density": {"method": "The volume that VASP's r²SCAN+rVV10 gave after the learned potential's quench.", "known_error": "It was 4% from the measured density (root mean square) in 45 oxide glasses and dense films.", "g_per_cm3": 9.23}, "thermal_conductivity": {"method": "Calculated by the harmonic theory of Allen and Feldman, in r²SCAN+rVV10 without spin, by our plane-wave PAW DFT code. That relaxed the cell's atoms again at its volume, to 0.003 eV/Å, and found its force constants by perturbation theory, at 500 eV and Γ. They were interpolated to 4×4×4 wavevectors, with the long-ranged forces of the Born charges. A mode's diffusivity sums its couplings to the others by the heat flux, and we gave that sum's delta function a Gaussian's standard deviation of 1.1 meV, which is four spacings of the lower half of the modes. The modes have Bose–Einstein statistics, and the structure is frozen at every temperature. Anharmonicity, the long free paths of sound waves, any electrons' heat and a film's interfaces are left out.", "known_error": "It usually reads low, and it failed its check on films. For about 55 bulk oxide glasses at room temperature, it gave a median 0.8 of the measured value, and 0.65 to 1.1 for eight in ten. About a quarter of those were measured as diffusivities, which we multiplied by our own heat capacities. For 19 oxide and nitride films the median was 0.8 too, but that range was 0.5 to 1.6, and it predicted the changes between one laboratory's films no better than assuming none. In–Zn and In–Ga–Zn oxides read 0.45 to 0.75, and no oxide of Hf or Zr could be checked. Other temperatures are nearly unchecked, and the cold values can be much lower still, as Si₃N₄'s was at 100 K.", "at_300_k_w_per_m_k": 0.903, "along_x_y_and_z_at_300_k_w_per_m_k": [0.844, 0.917, 0.948], "by_temperature_w_per_m_k": {"100 K": 0.437, "150 K": 0.607, "200 K": 0.738, "250 K": 0.834, "300 K": 0.903, "400 K": 0.989, "500 K": 1.04, "600 K": 1.07}}, "dielectric_response": {"method": "Perturbation theory in r²SCAN+rVV10 by our DFT code, on a shifted 2×2×2 mesh, with the ions' part from the harmonic modes at Γ. One soft mode can dominate that part in a cell.", "known_error": "These weren't themselves checked against measurements. In 356 oxide cells both constants were a median 2% above those of a method in VASP, whose static constant erred by about 25% against measured oxides. That one was 1.6 to 1.8 times too high for five of nine films with much La or Zr, and only 0.4 to 0.6 of the four highest measured constants, those of Nb₂O₅, SrTa₂O₆, LaLuO₃ and a bismuth borate.", "electronic_dielectric_constant": 4.5, "static_dielectric_constant": 23.8, "mean_born_charges_e": {"Hf": 5.03, "O": -2.53, "Zr": 5.27}}, "notes_on_the_results": {"remarks": ["1 of the 6 melts showed Bragg peaks at first, and ended amorphous only when cooled again, faster."]}, "run_times": ["r²SCAN+rVV10 relaxation, perturbation theory with a field and Allen–Feldman sums in our DFT code (99 atoms): 796 s on 16 vCPUs (AMD EPYC)."]}